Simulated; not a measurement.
{"formula": "CsY5S8", "space_group": "C2/m", "property": "band gap", "method": {"name": "HSE06, without phonons or spin–orbit coupling, but for the values that name the coupling", "program": "dft", "known_error": "In our tests on 150 semiconductors to which it gave 1 to 4 eV, HSE06 missed the measured gap by 0.3 eV on average, and was up to about 1 eV too narrow in ionic ones."}, "notes": ["HSE06's band edges were sought on its k-mesh, at points where the ground state's bands lie at or near their edges, and where its own levels pointed to a narrower gap. So a place that symmetry doesn't fix is usually taken from those bands, and is only rough.", "Coordinates of k are in the reciprocal axes of the conventional cell."], "values": {"band_gap_eV": 3.09, "gap_type": "indirect", "valence_top_at": "Γ", "conduction_bottom_at": "zone-boundary point k = (1, 0, 0)", "least_direct_gap_eV": 3.2, "least_direct_gap_at": "near k = (0.73, 0, 0.1)", "band_gap_with_spin_orbit_eV": 3.07}, "structure": {"cell": {"a": 20.308, "b": 3.985, "c": 9.593, "beta": 103.62}, "sites": [["Cs", "2a", 0, 0, 0], ["Y", "2d", 0, 0.5, 0.5], ["Y", "4i", 0.1563, 0, 0.4466], ["Y", "4i", 0.2012, 0, 0.8407], ["S", "4i", 0.0781, 0, 0.6453], ["S", "4i", 0.273, 0, 0.3557], ["S", "4i", 0.3294, 0, 0.0022], ["S", "4i", 0.4179, 0, 0.6898]], "relaxed_in": "r²SCAN+rVV10", "starting_structure": "a calculated one from the Alexandria database"}, "ground_state": {"method": "r²SCAN+rVV10", "program": "dft", "energy_above_hull_meV_per_atom": 21, "band_gap_eV": 2.54, "magnetic_order": "none"}, "notes_on_the_results": {"notes": ["The gap with spin–orbit coupling is HSE06's, less the 0.02 eV that the coupling takes from the gap in r²SCAN on this structure."]}, "run_times": {"this_property": ["HSE06 single point with band energies (14 atoms, 36 k-points, bands at 5 k-points): 39 s on 16 vCPUs (Intel Xeon).", "r²SCAN single point (14 atoms, 24 k-points): 11 s on 4 vCPUs (Intel Xeon).", "r²SCAN single point (14 atoms, 120 k-points): 4 s on 16 vCPUs (AMD EPYC).", "r²SCAN single point with band energies (14 atoms, 24 k-points, bands at 76 k-points): 23 s on 16 vCPUs (Intel Xeon).", "r²SCAN single point with band energies, 2 runs (14 atoms, 24 k-points): 18 s (bands at 10 k-points) and 36 s (bands at 28 k-points) on 4 vCPUs (Intel Xeon).", "r²SCAN+SOC single point with band energies (14 atoms, 24 k-points, with a search for the band edges over many further k-points): 8 s on 16 vCPUs (AMD EPYC).", "Together these used 24 vCPU-minutes.", "Of these, the runs added for a study of the band edges with spin–orbit coupling (methods run: r²SCAN, r²SCAN+SOC) used 14 vCPU-minutes.", "A calculation may also rest on runs that weren't added for it."]}}